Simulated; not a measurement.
{"formula": "MgCrRh4In2", "space_group": "P4/mmm", "property": "magnetic ground state among collinear orders", "method": {"name": "r²SCAN", "program": "dft", "known_error": "On metals of V to Ni other than oxides and halides in our tests, it told rightly whether a magnet has a net moment or is an antiferromagnet in 82 of 96, made strong magnets' net moments 14% too large on average, and gave moments to 13 of 22 that have no magnetic order. Its competing phases and elements may have used any of our builds. Put on one zero, their energies agreed within 0.13 meV per atom in nine of ten, but about one magnetic run in fifty ended in another state."}, "notes": ["The moments are spins alone, and a site's is that within a sphere whose radius is about 0.4 of its atom's shortest bond.", "r²SCAN puts the magnetic metals Cr, Fe and Co too low in energy beside many of their compounds, so one that has been made can seem unstable, most of all where that element is among its competing phases.", "Plain r²SCAN's moments in the antiferromagnetic metals that we tested were about right where the measured ones are large, but 1 to 2 μB too high where those are about 2 μB or less. Plain r²SCAN also gives moments, small or large, to many metals that have no magnetic order."], "caution": "Some of these results are doubtful; see the notes after them.", "values": {"magnetic_order": "antiferromagnetic", "kind_of_order_is_decided_in_this_method": true, "net_moment_μB_per_formula_unit": 0.0, "site_moments_μB": {"Cr": [3.04, -3.04], "Rh": [0.07, -0.07, 0.0]}, "list_of_orders": [{"order": "the ground state's order (spins opposed in half of the Cr–Cr pairs at 4.44 Å, none at 6.24 Å and all at 6.27 Å)", "energy_meV_per_magnetic_atom": -69}, {"order": "spins opposed in half of the Cr–Cr pairs at 4.44 Å, all at 6.24 Å and all at 6.27 Å", "energy_meV_per_magnetic_atom": -61}, {"order": "spins opposed in all of the Cr–Cr pairs at 4.44 Å, all at 6.24 Å and none at 6.27 Å", "energy_meV_per_magnetic_atom": -55}, {"order": "spins opposed in none of the Cr–Cr pairs at 4.44 Å, all at 6.24 Å and none at 6.27 Å", "energy_meV_per_magnetic_atom": -32}, {"order": "parallel spins", "energy_meV_per_magnetic_atom": 0}]}, "structure": {"cell": {"a": 4.427, "c": 6.267}, "sites": [["Mg", "1a", 0, 0, 0], ["Cr", "1d", 0.5, 0.5, 0.5], ["Rh", "4i", 0, 0.5, 0.2555], ["In", "1b", 0, 0, 0.5], ["In", "1c", 0.5, 0.5, 0]], "relaxed_in": "r²SCAN", "starting_structure": "a calculated one from the Open Quantum Materials Database"}, "ground_state": {"method": "r²SCAN", "program": "dft", "energy_above_hull_meV_per_atom": 18}, "notes_on_the_results": {"notes": ["By their coarse meshes of k-points, the list's energies can be several meV off.", "Spins are opposed in half of the Cr–Cr pairs at 4.43 Å and in 2/3 at 6.26 Å. The spins form alternating (100) layers, 4.4 Å apart.", "This is the lowest state found from seven collinear starts. The list's distances and energies, per Cr, are from rougher runs with fewer k-points, on the structure relaxed from parallel spins. With the two compared states relaxed and with the full k-points, this state lies 68 meV per Cr below parallel spins. The list leaves out further states, from −29 up."]}}